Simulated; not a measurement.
{"formula": "SrAu2GeS4", "space_group": "I222", "property": "dielectric response", "method": {"name": "r²SCAN perturbation theory for the field, and r²SCAN+rVV10 finite displacements for the vibrations, at 0 K", "program": "dft", "known_error": "In our tests against measurements, in r²SCAN, electronic permittivities over 5, in transition metals' compounds, were typically 16% too high (12 crystals), and static ones under 20 in those compounds were 13% off (10, mostly measured at room temperature)."}, "notes": ["In our tests on crystals that have gaps under 1.5 eV and no Pb or Bi, the electronic permittivity was up to 40% off.", "The indices and the reflectance, at normal incidence, hold well below the gap and above the vibrations, and the polarisability is by Clausius and Mossotti's relation. A single permittivity is a mean over directions, and the single index and the reflectance follow from the mean electronic permittivity. The principal indices are listed lowest first, and the birefringence is their spread.", "Tensors have x along a and y in the plane of a and b, and a Born tensor is that of the atom at its site's listed position, with a row for each direction of the field.", "The listed frequencies are harmonic, at Γ and transverse, with each degenerate set given once. Stability away from Γ wasn't calculated.", "The static permittivity is for a cell that keeps its shape, so it leaves out any part from a piezoelectric strain.", "The values leave out spin–orbit coupling."], "caution": "Some of these results are doubtful; see the notes after them.", "structure": {"cell": {"a": 6.351, "b": 7.498, "c": 7.934}, "sites": [["Sr", "2a", 0, 0, 0], ["Au", "4h", 0.5, 0.3054, 0], ["Ge", "2d", 0, 0.5, 0], ["S", "8k", 0.1982, 0.3243, 0.1648]], "relaxed_in": "r²SCAN+rVV10", "starting_structure": "a calculated one from the Alexandria database"}, "values": {"static_permittivity": 14.2, "electronic_permittivity": 6.31, "ionic_permittivity": 7.9, "refractive_index": 2.51, "principal_refractive_indices": [2.366, 2.492, 2.67], "birefringence": 0.303, "reflectance_below_the_gap": 0.185, "electronic_polarisability_Å3_per_formula_unit": 28.8, "static_permittivity_tensor": [[13.6, 0, 0], [0, 8.53, 0], [0, 0, 20.6]], "electronic_permittivity_tensor": [[7.13, 0, 0], [0, 5.6, 0], [0, 0, 6.21]], "born_charges_e": [{"site": "Sr", "mean": 2.74, "tensor": [[2.25, 0, 0], [0, 3.31, 0], [0, 0, 2.66]]}, {"site": "Au", "mean": 0.39, "tensor": [[0.57, 0, -0.05], [0, -0.02, 0], [-0.22, 0, 0.61]]}, {"site": "Ge", "mean": 2.71, "tensor": [[3.51, 0, 0], [0, 2.82, 0], [0, 0, 1.8]]}, {"site": "S", "mean": -1.56, "tensor": [[-1.72, 0.32, -0.52], [-0.09, -1.52, 0.15], [-0.2, 0.23, -1.42]]}], "infrared_active_frequencies_cm-1": [32, 42, 56, 77, 78, 83, 144, 147, 171, 172, 217, 315, 322, 331, 366, 371, 376], "permittivity_that_each_adds": [4.02, 1.47, 0.04, 0.2, 0.16, 0.24, 0.18, 0.03, 0.22, 0.12, 0.5, 0.03, 0.19, 0.12, 0.2, 0.08, 0.1], "other_optical_frequencies_cm-1": [86, 201, 315, 337], "highest_polar_longitudinal_frequency_cm-1": 388}, "ground_state": {"method": "r²SCAN+rVV10", "program": "dft", "energy_above_hull_meV_per_atom": 25, "magnetic_order": "none"}, "notes_on_the_results": {"notes": ["The least direct gap is only 1.27 eV in r²SCAN+rVV10, whose gaps are usually too narrow, so the electronic permittivity and the figures that grow with it may be too large. In our tests r²SCAN's ε∞ was 7% above measurement in GaAs, but 29% in Cu₂O, whose band edge has d states.", "Of the 7.90 that the ions add to the mean permittivity, 4.02 comes from the vibration at 32 cm⁻¹ (kinetic energy 73% Sr and 17% Au) and 1.47 from that at 42 cm⁻¹ (60% Sr, 25% Au and 13% S). The polar vibrations' mean frequency, weighted by what each adds and taken over inverse squares, is 40 cm⁻¹.", "The lowest optical vibration's kinetic energy is 73% Sr and 17% Au, and the highest one's 69% S and 31% Ge.", "The remaining notes are on the crystal's structure and ground state.", "At its size, the gap in r²SCAN+rVV10 is typically 20 to 40% too narrow, by our tests, and can be under half the real one."]}, "run_times": {"this_property": ["r²SCAN+rVV10 finite-difference Γ-point phonons with their ground state (8 atoms, 5×5×5 k-mesh): 59 s on 16 vCPUs (AMD EPYC).", "r²SCAN DFPT permittivity and Born charges with their ground state (8 atoms, 5×5×5 k-mesh, further k-points of its own for the field's response): 23 s on 16 vCPUs (AMD EPYC).", "Together these used 22 vCPU-minutes."]}}